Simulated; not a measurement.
{"formula": "Zn2Mo3O8", "space_group": "P6_3mc", "property": "the gap, split-off energies, and Rashba and valley splittings of an insulator", "method": {"name": "a study of the band edges with spin–orbit coupling, starting from the crystal as relaxed in r²SCAN+U (U = 2.7 eV on Mo)", "program": "dft", "settings": {"functional": "r2SCAN"}, "run_in": "r²SCAN with spin–orbit coupling", "as_run": ["The DFT code calculated the crystal again in r²SCAN with spin–orbit coupling, self-consistently and with no atom moved."], "in_general": "The DFT code finds the band edges self-consistently with spin–orbit coupling, on the ground state's structure. A Rashba or other linear coefficient is half the slope at which the spins' branches part, from where time reversal joins them. In r²SCAN, split-off energies lie typically 5% under the measurements in Carrier and Wei (arXiv:cond-mat/0403409). One giant Rashba splitting matches Sakano's photoemission (arXiv:1205.3005). The gaps are too narrow. The DFT code gives the levels and spins. Our own scripts take their differences and slopes, and take the crystal field out of a split-off energy by Hopfield's model."}, "notes": ["The DFT code calculated the crystal again in r²SCAN with spin–orbit coupling, self-consistently and with no atom moved."], "structure": {"cell": {"a": 5.773, "c": 9.91}, "sites": [["Zn", "2b", "1/3", "2/3", 0], ["Zn", "2b", "1/3", "2/3", 0.4318], ["Mo", "6c", 0.1454, 0.8546, 0.6982], ["O", "2a", 0, 0, 0.0554], ["O", "2b", "1/3", "2/3", 0.8039], ["O", "6c", 0.1669, 0.8331, 0.3146], ["O", "6c", 0.4882, 0.5118, 0.5831]], "relaxed_in": "r²SCAN+U (U = 2.7 eV on Mo)", "starting_structure": "a measured one from the Crystallography Open Database"}, "values": {"band_gap_with_spin–orbit_coupling_in_r²SCAN_in_eV": 1.91, "split-off_energy_of_the_valence_edge_in_r²SCAN_in_eV": null, "spin_splitting_at_the_valence_edge_in_r²SCAN_in_meV": 7, "linear_coefficient_of_the_valence_edge's_spin_splitting_in_r²SCAN_in_eV_Å": null, "share_of_Rashba's_pattern_in_the_valence_edge's_spins_in_r²SCAN_in_%": null, "share_of_the_valence_edge's_spins_on_one_axis_in_r²SCAN_in_%": null, "overall_share_of_the_valence_edge's_spins_on_one_axis_in_r²SCAN_in_%": null, "split-off_energy_of_the_conduction_edge_in_r²SCAN_in_eV": null, "spin_splitting_at_the_conduction_edge_in_r²SCAN_in_meV": 3, "linear_coefficient_of_the_conduction_edge's_spin_splitting_in_r²SCAN_in_eV_Å": 0.04, "share_of_Rashba's_pattern_in_the_conduction_edge's_spins_in_r²SCAN_in_%": 0, "share_of_the_conduction_edge's_spins_on_one_axis_in_r²SCAN_in_%": null, "overall_share_of_the_conduction_edge's_spins_on_one_axis_in_r²SCAN_in_%": null, "valley_splitting_of_the_valence_edge_in_r²SCAN_in_meV": 0}, "notes_on_the_results": {"notes": ["Band gap with the coupling: 1.91 eV, indirect, from a point near k = (0.42, 0.17, 0) to a point near k = (0.42, 0, 0), against 1.92 eV without it. At the conduction edge's k-point the direct gap is only 14 meV wider. Here k is in the reciprocal axes of the conventional cell.", "Without the coupling, neither edge is a threefold level that lies clear of the other bands, so no split-off energy is given.", "Spins at the valence edge: the band's two branches lie 6.7 meV apart. The edge lies 0.181 Å⁻¹ from M, where time reversal makes them meet, and 16 meV higher than the band there. That is more than the splitting, so the edge has been moved by something else, and no linear coefficient describes it.", "Spins at the conduction edge: the band's two branches lie 2.9 meV apart. The edge lies 0.105 Å⁻¹ from M, where time reversal makes them meet, and 1.8 meV lower than the band there. Near M they have no splitting that is linear in k, or one with a coefficient under 0.05 eV Å. The fit gives about 0.037, which is too small for this tool to resolve."]}, "run_times": {"this_calculation": ["r²SCAN single point, 2 runs (26 atoms): 19 s (48 k-points) and 20 s (196 k-points) on 4 vCPUs.", "r²SCAN single point with band energies (26 atoms, 48 k-points, bands at 50 k-points): 18 s on 16 vCPUs (AMD EPYC).", "r²SCAN single point with band energies (26 atoms, 48 k-points, bands at 24 k-points): 24 s on 4 vCPUs (AMD EPYC).", "r²SCAN+SOC single point with band energies (26 atoms, 48 k-points, with a search for the band edges over many further k-points): 6.3 min on 16 vCPUs (Intel Xeon).", "Together these used 1.8 vCPU-hours."]}}